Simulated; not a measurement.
{"formula": "SrNiIrAl5", "space_group": "Imm2", "property": "Bader charges", "method": {"name": "r²SCAN, with Bader's analysis of the density", "program": "our DFT code", "known_error": "In our tests on over 100 crystals, our DFT code's and VASP's mean charges of an element differed by 0.01 e in the median, and by about 0.3 e at most, in perchlorates, where our DFT code's match a calculation with all the electrons."}, "notes": ["Sites are numbered by element in the order of the structure's list, and are given only where an element's atoms differ by 0.05 e or more.", "A Bader charge is not an oxidation state: in a salt it's usually smaller, and in an alloy it also counts how the atoms share the space.", "Our own script averages the atoms' charges, and gives any maximum of the density on a bond between two like atoms of a non-metal or metalloid to those atoms.", "Electrons between the atoms, as in an electride, count as an atom's unless the density has a maximum there.", "The values leave out spin–orbit coupling."], "values": {"mean_charges_e": {"Sr": 1.36, "Ni": -3.53, "Ir": -4.6, "Al": 1.35}, "charges_of_unlike_sites_e": {"Al1": 1.5, "Al2": 1.24, "Al3": 1.39}, "mean_basin_volumes_Å3": {"Sr": 18.9, "Ni": 30.5, "Ir": 40.1, "Al": 11.2}}, "structure": {"cell": {"a": 4.07, "b": 7.192, "c": 9.96}, "sites": [["Sr", "2a", 0, 0, 0], ["Ni", "2b", 0, 0.5, 0.2359], ["Ir", "2b", 0, 0.5, 0.7723], ["Al", "2b", 0, 0.5, 0.0101], ["Al", "4d", 0, 0.1843, 0.667], ["Al", "4d", 0, 0.1929, 0.3362]], "relaxed_in": "r²SCAN", "starting_structure": "a calculated one from the Open Quantum Materials Database"}, "ground_state": {"method": "r²SCAN", "program": "our DFT code", "energy_above_hull_meV_per_atom": 35, "magnetic_order": "none"}, "run_times": {"this_property": ["Our DFT code, r²SCAN single point with Bader charges (8 atoms, 576 k-points): 29 s on 4 vCPUs (AMD EPYC)."]}}